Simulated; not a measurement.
{"formula": "LaY2Ni2B2N3", "space_group": "I4/mmm", "property": "plasma frequency and Fermi velocity", "method": {"name": "r²SCAN", "program": "The DFT code and BoltzTraP2 26.3.1", "known_error": "In our tests on 28 metals, its plasma frequencies missed the measured ones by 13% in the median and were mostly too high, most of all in the magnets Fe and FeSn, at 1.7 and 2.6 times the measured."}, "notes": ["BoltzTraP2 interpolated the bands from 456 irreducible k-points. The sums over the Fermi surface are at 300 K, without spin–orbit coupling. The plasma frequency is Drude's, unscreened. All electrons are taken to have one mean free path λ, which isn't calculated. Correlations that make electrons heavier are left out."], "structure": {"cell": {"a": 3.535, "c": 20.587}, "sites": [["La", "2a", 0, 0, 0], ["Y", "4e", 0, 0, 0.3722], ["Ni", "4d", 0, 0.5, 0.25], ["B", "4e", 0, 0, 0.1925], ["N", "2b", 0, 0, 0.5], ["N", "4e", 0, 0, 0.1222]], "relaxed_in": "r²SCAN", "starting_structure": "a calculated one from the Open Quantum Materials Database"}, "values": {"plasma_frequency_eV": 3.39, "rms_fermi_velocity_1e5_m_per_s": 4.36, "resistivity_times_mean_free_path_1e-16_ohm_m2": 19.6, "lowest_plasma_frequency_eV": 2.37, "highest_plasma_frequency_eV": 3.8, "resistivity_times_mean_free_path_along_best_axis_1e-16_ohm_m2": 15.8, "resistivity_times_mean_free_path_along_worst_axis_1e-16_ohm_m2": 38.1}, "ground_state": {"method": "r²SCAN", "program": "dft", "energy_above_hull_meV_per_atom": 64, "magnetic_order": "none"}, "notes_on_the_results": {"notes": ["The plasma frequency is 3.80 eV in the ab plane and 2.37 along c, with a root mean square of 3.39. On their own k-mesh, these sums have 0.30 states per eV and atom at the Fermi level.", "The resistivity times λ is 15.8 × 10⁻¹⁶ Ω m² in the ab plane and 38.1 along c, with a harmonic mean of 19.6."]}, "run_times": {"this_property": ["r²SCAN single point with band energies (10 atoms, 400 k-points, bands at 72 k-points): 16 s on 4 vCPUs (AMD EPYC).", "r²SCAN single point with band energies, 4 runs (10 atoms, 400 k-points): from 10 s (bands at 157 k-points) to 12 s (bands at 320 k-points) on 16 vCPUs (AMD EPYC), summing to 43 s.", "BoltzTraP2, band interpolation and Boltzmann transport, 3 runs (10 atoms, 5 bands): from 3 s (72 irreducible k-points) to 4 s (456 irreducible k-points) on 4 vCPUs (AMD EPYC), summing to 11 s.", "Together these used 13 vCPU-minutes."]}}